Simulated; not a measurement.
{"formula": "Hf2ZrPd2Cu2As4", "space_group": "Pm", "property": "Bader charges", "method": {"name": "r²SCAN, with Bader's analysis of the density", "program": "our DFT code", "known_error": "In our tests on over 100 crystals, our DFT code's and VASP's mean charges of an element differed by 0.01 e in the median, and by about 0.3 e at most, in perchlorates, where our DFT code's match a calculation with all the electrons."}, "notes": ["Sites are numbered by element in the order of the structure's list, and are given only where an element's atoms differ by 0.05 e or more.", "A Bader charge is not an oxidation state: in a salt it's usually smaller, and in an alloy it also counts how the atoms share the space.", "Our own script averages the atoms' charges, and gives any maximum of the density on a bond between two like atoms of a non-metal or metalloid to those atoms.", "Electrons between the atoms, as in an electride, count as an atom's unless the density has a maximum there.", "The values leave out spin–orbit coupling."], "structure": {"cell": {"a": 6.523, "b": 3.872, "c": 7.633, "beta": 91.04}, "sites": [["Hf", "1a", 0, 0, 0], ["Hf", "1b", 0.4218, 0.5, 0.5116], ["Zr", "1a", 0.5009, 0, 0.8653], ["Pd", "1a", 0.111, 0, 0.6127], ["Pd", "1b", 0.8105, 0.5, 0.7448], ["Cu", "1a", 0.5934, 0, 0.251], ["Cu", "1b", 0.3463, 0.5, 0.1396], ["As", "1a", 0.2083, 0, 0.2989], ["As", "1a", 0.7153, 0, 0.547], ["As", "1b", 0.2077, 0.5, 0.8291], ["As", "1b", 0.7186, 0.5, 0.0793]], "relaxed_in": "r²SCAN", "starting_structure": "a calculated one from the Open Quantum Materials Database"}, "values": {"mean_charges_e": {"Hf": 1.68, "Zr": 1.55, "Pd": -0.51, "Cu": 0.02, "As": -0.98}, "charges_of_unlike_sites_e": {"Hf1": 1.65, "Hf2": 1.71, "Pd1": -0.46, "Pd2": -0.56, "Cu1": 0.06, "Cu2": -0.03, "As1": -0.83, "As2": -0.84, "As3": -1.21, "As4": -1.05}, "mean_basin_volumes_Å3": {"Hf": 14.2, "Zr": 14.1, "Pd": 18.5, "Cu": 13.1, "As": 21.7}}, "ground_state": {"method": "r²SCAN", "program": "our DFT code", "energy_above_hull_meV_per_atom": 73, "magnetic_order": "none"}, "run_times": {"this_property": ["Our DFT code, r²SCAN single point with Bader charges (11 atoms, 448 k-points): 35 s on 16 vCPUs (AMD EPYC)."]}}